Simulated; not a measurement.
{"formula": "Co7Ni5", "space_group": "Pmm2", "property": "Bader charges", "method": {"name": "r²SCAN, with Bader's analysis of the density", "program": "our DFT code", "known_error": "In our tests on over 100 crystals, our DFT code's and VASP's mean charges of an element differed by 0.01 e in the median, and by about 0.3 e at most, in perchlorates, where our DFT code's match a calculation with all the electrons."}, "notes": ["Sites are numbered by element in the order of the structure's list, and are given only where an element's atoms differ by 0.05 e or more.", "A Bader charge is not an oxidation state: in a salt it's usually smaller, and in an alloy it also counts how the atoms share the space.", "Our own script averages the atoms' charges, and gives any maximum of the density on a bond between two like atoms of a non-metal or metalloid to those atoms.", "Electrons between the atoms, as in an electride, count as an atom's unless the density has a maximum there.", "The remaining notes are on the crystal's structure and ground state.", "r²SCAN puts the magnetic metals Cr, Fe and Co too low in energy beside many of their compounds, so one that has been made can seem unstable, most of all where that element is among its competing phases.", "r²SCAN can give a metal moments that are too large, or that the real one lacks, and can choose the wrong order."], "structure": {"cell": {"a": 2.459, "b": 7.421, "c": 6.994}, "sites": [["Co", "1a", 0, 0, 0], ["Co", "1a", 0, 0, 0.4977], ["Co", "1d", 0.5, 0.5, 0.7441], ["Co", "2g", 0, 0.3329, 0.4954], ["Co", "2h", 0.5, 0.1659, 0.2463], ["Ni", "1d", 0.5, 0.5, 0.2455], ["Ni", "2g", 0, 0.3333, 0.9958], ["Ni", "2h", 0.5, 0.1663, 0.747]], "relaxed_in": "r²SCAN", "starting_structure": "a calculated one from the Alexandria database"}, "values": {"mean_charges_e": {"Co": 0.07, "Ni": -0.1}, "charges_of_unlike_sites_e": {"Co1": 0.1, "Co2": 0.08, "Co3": 0.1, "Co4": 0.08, "Co5": 0.04}, "mean_basin_volumes_Å3": {"Co": 10.5, "Ni": 10.8}}, "ground_state": {"method": "r²SCAN", "program": "our DFT code", "energy_above_hull_meV_per_atom": 36, "magnetic_order": "ferromagnetic"}, "run_times": {"this_property": ["Our DFT code, r²SCAN single point with Bader charges (12 atoms, 700 k-points, spin-polarised): 2.7 min on 16 vCPUs (AMD EPYC)."]}}